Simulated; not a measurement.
{"formula": "Sb2TeS5", "space_group": "Cmcm", "property": "Seebeck coefficient against doping and temperature", "of": {"carriers": "holes"}, "method": {"name": "Boltzmann equation at a constant relaxation time, on r²SCAN's bands with spin–orbit coupling and without rVV10", "program": "The DFT code and BoltzTraP2 26.3.1", "known_error": "In our tests on 18 doped crystals with gaps under 1 eV in r²SCAN, it missed 76 measured coefficients by 24 μV/K in the median, and nine in ten by under 100. Our checks add no k-points between the lines that a note describes, so a value can occasionally be off by several times what they show, above all where many bands cross near an edge, as in a supercell."}, "notes": ["The undoped values hang on the gap, and the coefficient above all on the assumption that electrons and holes have the same relaxation time. At 300 K they hold only for a perfect crystal, since a real one's defects can outnumber so few carriers.", "Each mass is that of one parabolic band with as many holes and the same conductivity or Seebeck coefficient. Those are of the holes alone, and count the undoped crystal's own among them.", "While one sign of carrier conducts, the coefficient depends on how the relaxation time changes with energy, and not on its length. The second set of values has scattering in proportion to the density of states, which in doped crystals missed measurements by more, nearly always falling short, and sometimes had the wrong sign.", "The highest power factor is sought among the dopings of 10¹⁷ to 10²¹ per cm³ that give the coefficient the carriers' own sign, and leave the Fermi level within 0.5 eV of the gap.", "Doping only moves the Fermi level in the static crystal's bands, which is crude at 10²¹ per cm³. Phonon drag and polarons are left out, and whether the crystal can be so doped or so heated isn't calculated.", "The remaining notes are on the crystal's structure and ground state.", "Without spin–orbit coupling, a narrow gap in r²SCAN+rVV10 of a compound of Sb, Te, Hg or Tl can be too wide as well as too narrow."], "caution": "Some of these results are doubtful; see the notes after them.", "values": {"net_doping_per_cm3": [1e+18, 1e+19, 1e+20, 1e+21], "seebeck_coefficient_microvolt_per_K": {"300 K": [551, 357, 184, 40], "600 K": [-167, 352, 263, 92], "900 K": [-212, -135, 250, 133]}, "seebeck_coefficient_with_scattering_by_density_of_states_microvolt_per_K": {"300 K": [452, 259, 100, 8], "600 K": [-363, 106, 184, 39], "900 K": [-293, -288, 49, 74]}, "seebeck_coefficient_by_axis_microvolt_per_K": {"a": {"300 K": [552, 357, 185, 37], "600 K": [-198, 338, 260, 87], "900 K": [-234, -165, 237, 127]}, "b": {"300 K": [541, 347, 179, 52], "600 K": [506, 456, 271, 106], "900 K": [395, 410, 318, 140]}, "c": {"300 K": [561, 366, 185, 58], "600 K": [-87, 390, 286, 135], "900 K": [-56, null, 321, 184]}}, "conductivity_over_relaxation_time_1e18_per_ohm_m_s": {"300 K": [0.061, 0.61, 5.5, 35], "600 K": [0.31, 0.49, 4.1, 29], "900 K": [2.3, 2.0, 3.4, 24]}, "conductivity_over_relaxation_time_by_axis_1e18_per_ohm_m_s": {"a": {"300 K": [0.15, 1.5, 14, 87], "600 K": [0.83, 1.2, 10, 71], "900 K": [6.5, 5.4, 8.6, 59]}, "b": {"300 K": [0.02, 0.19, 1.7, 11], "600 K": [0.033, 0.14, 1.3, 9.6], "900 K": [0.16, 0.21, 1.0, 8.3]}, "c": {"300 K": [0.0098, 0.097, 0.92, 6.2], "600 K": [0.048, 0.084, 0.73, 5.9], "900 K": [0.3, 0.28, 0.68, 5.8]}}, "undoped_seebeck_coefficient_microvolt_per_K": {"300 K": -413, "600 K": -266, "900 K": -218}, "undoped_seebeck_coefficient_with_scattering_by_density_of_states_microvolt_per_K": {"300 K": -619, "600 K": -384, "900 K": -292}, "undoped_seebeck_coefficient_by_axis_microvolt_per_K": {"a": {"300 K": -448, "600 K": -290, "900 K": -239}, "b": {"300 K": 676, "600 K": 474, "900 K": 392}, "c": {"300 K": -454, "600 K": -192, "900 K": -65}}, "undoped_conductivity_over_relaxation_time_1e18_per_ohm_m_s": {"300 K": 0.0021, "600 K": 0.35, "900 K": 2.4}, "undoped_conductivity_over_relaxation_time_by_axis_1e18_per_ohm_m_s": {"a": {"300 K": 0.0058, "600 K": 0.97, "900 K": 6.7}, "b": {"300 K": 0.0002, "600 K": 0.026, "900 K": 0.16}, "c": {"300 K": 0.00039, "600 K": 0.054, "900 K": 0.3}}, "undoped_carriers_of_each_sign_per_cm3": {"300 K": 8600000000000000.0, "600 K": 1.7e+18, "900 K": 1.3e+19}, "fermi_level_below_the_valence_band_top_eV": {"300 K": [-0.09, -0.03, 0.04, 0.17], "600 K": [-0.22, -0.14, -0.02, 0.15], "900 K": [-0.26, -0.23, -0.1, 0.11]}, "conductivity_mass_in_electron_masses": {"300 K": [0.46, 0.47, 0.51, 0.81], "600 K": [0.65, 0.65, 0.68, 0.98], "900 K": [0.87, 0.88, 0.9, 1.2]}, "seebeck_mass_in_electron_masses": {"300 K": [1.6, 1.6, 1.8, 1.3], "600 K": [1.8, 1.8, 1.8, 1.6], "900 K": [1.8, 1.8, 1.8, 1.7]}, "highest_power_factor_over_relaxation_time_1e10_W_per_m_K2_s": {"300 K": 20, "600 K": 35, "900 K": 46}, "doping_at_that_power_factor_per_cm3": {"300 K": 2e+20, "600 K": 3e+20, "900 K": 6e+20}, "seebeck_coefficient_at_that_power_factor_microvolt_per_K": {"300 K": 140, "600 K": 176, "900 K": 170}, "gap_of_these_bands_eV": 0.42}, "structure": {"cell": {"a": 5.376, "b": 14.383, "c": 12.362}, "sites": [["Sb", "8f", 0, 0.1677, 0.0648], ["Te", "4c", 0, 0.8305, 0.25], ["S", "4c", 0, 0.289, 0.25], ["S", "8f", 0, 0.0589, 0.609], ["S", "8f", 0, 0.3082, 0.5488]], "relaxed_in": "r²SCAN+rVV10", "starting_structure": "a calculated one from the Alexandria database"}, "ground_state": {"method": "r²SCAN+rVV10", "program": "dft", "energy_above_hull_meV_per_atom": 120, "magnetic_order": "none"}, "notes_on_the_results": {"notes": ["The undoped crystal's own electrons and holes change the coefficient by 10 μV/K or more up to 10¹⁹ per cm³ at 600 K and up to 10²⁰ at 900 K, and the second set's often at heavier doping and lower temperature too. Those values, of which some even have their sign reversed, hang on the gap, and on giving electrons and holes the same relaxation time. r²SCAN usually makes a gap too narrow.", "The bands have a gap of 0.42 eV, against a gap of 0.43 eV without spin–orbit coupling.", "The sums count the calculated bands' states within 1.2 eV of the band edges, with BoltzTraP2's limit on the Fermi function's argument (fd._FD_XMAX) set to 60. For the second set, our script finds the mean squared velocity at each energy in bins of 0.005 meV, on up to eight randomly shifted k-meshes.", "BoltzTraP2 interpolated the bands from 1,000 k-points that symmetry leaves distinct, and misses further points near the edges by about 2 meV. The crystal's lattice planes lie up to 12.4 Å apart, so each k-point near a band edge was put on a line of 16 across the zone, at right angles to those planes. As a check, the sums were repeated with lines of half as many, and with a Fourier series that is smoother from one line to the next, each time with other random shifts. That changes the given tables of Seebeck coefficients and conductivities by 5% or less, with a coefficient's size taken as at least 86 μV/K and at most 500. Any that it changes by over 5%, or doesn't give, is null, as is an axis's coefficient wherever its conductivity is. So is any mass or power factor that rests on one, or itself changes by over 10%, or whose best doping isn't settled.", "The values without an axis are for grains of all orientations side by side. It can conduct under 5% as well along b and along c as it does at best, so the coefficient there is of little use, and a few carriers of the other sign can set it."]}, "run_times": {"this_property": ["r²SCAN single point, 2 runs (16 atoms): 10 s (24 k-points) and 17 s (80 k-points) on 4 vCPUs (AMD EPYC).", "r²SCAN single point with band energies, 3 runs (16 atoms, 72 k-points): from 7 s (bands at 23 k-points) to 13 s (bands at 73 k-points) on 16 vCPUs (AMD EPYC), summing to 27 s.", "r²SCAN+SOC single point with band energies, 5 runs (16 atoms, 48 k-points): from 26 s (bands at 23 k-points) to 1.8 min (bands at 133 k-points) on 16 vCPUs (AMD EPYC), summing to 6.4 min.", "r²SCAN+SOC single point with band energies, 3 runs (16 atoms, 48 k-points, bands at 170 k-points): 2.7 to 3.3 min each on 16 vCPUs (Intel Xeon), summing to 9.2 min.", "BoltzTraP2, band interpolation and Boltzmann transport, 3 runs (16 atoms, 12 bands): from 13 s to 23 s (both of those: 1,000 irreducible k-points) on 4 vCPUs, summing to 55 s.", "Together these used 4.4 vCPU-hours."]}}